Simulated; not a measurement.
{"formula": "RaCa2MgSi2O8", "space_group": "P-3", "property": "relaxed structure and formation energy", "method": {"name": "r²SCAN", "program": "dft", "known_error": "On oxides and halides in our tests, it missed measured formation enthalpies by 0.07 eV per atom and volumes by 1% on average."}, "notes": ["A learned potential took the relaxation's first steps, and DFT finished it. No distortion of lower symmetry was looked for, except any that an order of spins or orbitals brings, so the crystal may be unstable against one.", "The values with spin–orbit coupling rest on a further run, with no atom moved. All the others leave it out.", "The hull is built from a list of measured and predicted phases of these elements, in the same method. Most of those were relaxed by a learned potential and then loosely by DFT, which in a few left the potential's cell as it was.", "A label such as O1 counts that element's sites, in the structure's order.", "Rough estimates, from structures that learned potentials relaxed, put some other structures of this formula higher, and DFT didn't calculate them.", "Nearly all the compounds of Ra from which the hull is built are copies of like elements' compounds, so a missing competing phase is likelier than usual.", "Radium has no stable isotope, so this crystal is radioactive.", "The gap in r²SCAN is typically 20 to 30% too narrow, by our tests."], "structure": {"cell": {"a": 5.46, "c": 6.856}, "sites": [["Ra", "1a", 0, 0, 0], ["Ca", "2d", "1/3", "2/3", 0.3391], ["Mg", "1b", 0, 0, 0.5], ["Si", "2d", "1/3", "2/3", 0.7684], ["O", "2d", "1/3", "2/3", 1.0029], ["O", "6g", 0.1134, 0.3573, 0.6713]], "relaxed_in": "r²SCAN", "before_relaxation": {"source": "a guess, made by putting other elements into another crystal's structure, with its cell estimated from like compounds, by learned potentials and a fit to DFT's volumes", "space_group": "P-3", "cell": {"a": 5.49, "c": 6.902}, "sites": [["Ra", "1a", 0, 0, 0], ["Ca", "2d", "1/3", "2/3", 0.3362], ["Mg", "1b", 0, 0, 0.5], ["Si", "2d", "1/3", "2/3", 0.7643], ["O", "2d", "1/3", "2/3", 0.9981], ["O", "6g", 0.1115, 0.3581, 0.6693]]}}, "values": {"formation_energy_eV_per_atom": -3.236, "energy_above_hull_meV_per_atom": 0, "cohesive_energy_eV_per_atom": 6.05, "band_gap_eV": 5.77, "gap_is_direct": false, "least_direct_gap_eV": 5.9, "density_g_per_cm3": 4.83, "volume_Å3_per_atom": 12.64, "magnetic_order": "none", "formation_energy_with_spin_orbit_eV_per_atom": -3.235, "band_gap_with_spin_orbit_eV": 5.75, "least_direct_gap_with_spin_orbit_eV": 5.86, "dimensions_of_bonding": 3, "is_polar": false, "nearest_neighbours_Å": {"Si–O": 1.61, "Mg–O": 2.09, "Ca–O": 2.31, "Ra–O": 2.84}, "neighbours": {"Ra": "12 O (6 at 2.84 and 6 at 3.15 Å)", "Ca": "7 O (1 at 2.31, 3 at 2.38 and 3 at 2.73 Å) [3 more O at 3.09 Å]", "Mg": "6 O at 2.09 Å [MgO₆ octahedron]", "Si": "4 O (1 at 1.61 and 3 at 1.65 Å) [SiO₄ tetrahedron, angles 105 to 114°]", "O1": "1 Si at 1.61 Å, 1 Ca at 2.31 Å and 3 Ra at 3.15 Å", "O2": "1 Si at 1.65 Å, 1 Mg at 2.09 Å, 2 Ca at 2.38 and 2.73 Å and 1 Ra at 2.84 Å"}, "shortest_distances_of_other_pairs_Å": {"Ca–Si": 2.94, "Ca–Mg": 3.34, "Ra–Mg": 3.43, "Ra–Si": 3.53, "Mg–Si": 3.65, "Ca–Ca": 3.85, "Ra–Ca": 3.92}, "lowest_mixture_of_other_formulas": [{"formula": "CaMgSiO4", "space_group": "Pnma", "share_of_atoms": 0.5, "formation_energy_eV_per_atom": -3.217, "structure_is_from": "the Materials Project"}, {"formula": "Ra3CaSi2O8", "space_group": "P-3m1", "share_of_atoms": 0.333, "formation_energy_eV_per_atom": -3.216, "structure_is_by_analogy": true}, {"formula": "Ca2SiO4", "space_group": "Pnma", "share_of_atoms": 0.167, "formation_energy_eV_per_atom": -3.327, "structure_is_from": "the Materials Project"}], "energy_above_that_mixture_meV_per_atom": -1}, "notes_on_the_results": {"notes": ["Through its 12 O, Ra shares faces with 2 Mg, edges with 6 Ra, 6 Ca and 6 Si, and corners with 6 Ca. Through its 7 O, Ca shares a face with 1 Si, edges with 3 Ra, 3 Ca and 3 Mg, and corners with 3 Ra and 4 Si. Through its 6 O, Mg shares faces with 2 Ra, edges with 6 Ca, and corners with 6 Si. Through its 4 O, Si shares a face with 1 Ca, edges with 3 Ra, and corners with 4 Ca and 3 Mg.", "The formation energy is relative to bcc Ra, fcc Ca, hcp Mg, diamond Si and O₂ molecules.", "The relaxed crystal is itself among the listed phases, one built by analogy with a form of BaCa₂MgSi₂O₈.", "No moments survive from a start with parallel spins.", "The band gap is indirect, from a point near k = (0.33, 0.31, 0.06) to Γ. The least direct gap lies at Γ. Here k is in the reciprocal axes of the conventional cell."]}, "run_times": {"relaxation_and_ground_state": ["The learned potential PET-MAD, first guess at the structure, which DFT may not use (14 atoms): 10 s on 4 vCPUs (AMD EPYC).", "r²SCAN single point, 3 runs (14 atoms): from 8 s (36 k-points) to 48 s (72 k-points, spin-polarised) on 4 vCPUs (Intel Xeon), summing to 88 s.", "r²SCAN relaxation (14 atoms, 72 k-points, 9 steps): 1.9 min on 4 vCPUs (Intel Xeon).", "r²SCAN single point with band energies, 2 runs (14 atoms, 72 k-points): 17 s (bands at 10 k-points) and 30 s (bands at 53 k-points) on 4 vCPUs (Intel Xeon).", "r²SCAN+SOC single point with band energies (14 atoms, 36 k-points, bands at 10 k-points): 34 s on 16 vCPUs (Intel Xeon).", "Together these used 26 vCPU-minutes."]}}